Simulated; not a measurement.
{"property": "how strain changes a point defect's energies", "host": "C11b MoSi2", "formula": "MoSi2", "defect": "Rh on a site of Mo", "symbol": "Rh_Mo", "method": "Plane-wave PAW DFT, in a supercell of 108 sites with 6×6×4 k-points, Methfessel–Paxton smearing of 0.2 eV and the defect's own symmetry, at 0 K and without vibrations, dispersion or spin–orbit coupling. It started on that site and was rattled and relaxed, and no other site was searched. PBEsol relaxed the atoms to 0.005 eV/Å without strain, and to 0.01 at each strain of the series. r²SCAN and RPBE each moved the atoms again, without strain. Each method has its own lattice and elastic constants, and its cutoff's middle is 390 eV in PBEsol, 450 eV in r²SCAN and 390 eV in RPBE. Each relaxed cell was searched for lower electronic states of that symmetry. A strained one starts from the unstrained structure and magnetic order, so another form may come lower under strain. Dipoles come from the stress less the perfect supercell's, averaged over the defect's own symmetry.", "known_error": "On about 4×4×4 k-points the main method (PBEsol, or RPBE in Fe, Co and Ni) missed 63 measured volumes of solutes and vacancies in elemental metals by just over 25% of their mean size on average, with every clear sign right, which narrowly fails a mark that was set beforehand. It was worst in iron and for both vacancies that were checked, whose contractions came out about twice the measured ones. No compound was checked. The series' departures from straight lines depend on the k-mesh, and are unsure.", "definitions": "Strain and stress are positive in tension. The conventional cell's a lies along x and its b in the plane of x and y, and tensors are listed as xx, yy, zz, yz, xz and xy. The elastic dipole is minus the formation energy's slope in the strain, with the atoms' chemical potentials fixed. The relaxation volume is that energy's slope in the pressure, where 1 Å³ is 6.24 meV/GPa. It's the crystal's change of volume at a fixed number of sites. An atom's listed neighbours are only its nearest, and may leave out bonds that are over about a tenth longer. Under biaxial strain the crystal is a film on the named plane with a free face, and under uniaxial stress a bar along the named direction with free sides, both by linear elasticity.", "notes": ["In this host the slopes under biaxial strain or uniaxial stress may depend on the k-mesh. In three of eight repeats on a finer k-mesh in non-cubic metals, a single defect's slope under biaxial strain or uniaxial stress moved by 12 to 17%, while its volume held."], "host_crystal": {"space_group": "I4/mmm", "a_b_c_Å": {"PBEsol": [3.19, 3.19, 7.82], "r²SCAN": [3.202, 3.202, 7.818], "RPBE": [3.231, 3.231, 7.904]}, "volume_per_atom_Å3": {"PBEsol": 13.27, "r²SCAN": 13.36, "RPBE": 13.75}, "bulk_modulus_GPa": {"PBEsol": 219, "r²SCAN": 218, "RPBE": 198}, "elastic_constants_in_PBEsol_GPa": {"C11": 416, "C12": 121, "C13": 95, "C33": 523, "C44": 206, "C66": 201}}, "structure_in_PBEsol": {"point_group_within_0.04_Å": "4/mmm", "in_words": "One Rh has 10 Si at 2.61 to 2.64 Å, and lies on a site of Mo, which in the perfect crystal has 10 neighbours at a mean 2.60 Å.", "nearest_atoms_Å": ["Rh 0.00 0.00 0.00", "Si 1.61 -1.61 -1.29", "Si 1.61 -1.61 1.29", "Si -1.61 1.61 -1.29", "Si -1.61 1.61 1.29", "Si -1.61 -1.61 -1.29", "Si -1.61 -1.61 1.29", "Si 1.61 1.61 -1.29", "Si 1.61 1.61 1.29", "Si 0.00 0.00 2.64", "Si 0.00 0.00 -2.64"]}, "Bader_charges_and_volumes_in_PBEsol": "Rh -0.83 e and 16.4 Å³; the perfect host's Mo +0.04 e and 14.7 Å³; the perfect host's Si -0.02 e and 12.6 Å³", "elastic_dipole_eV": {"PBEsol": [0.6, 0.6, -3.4, 0.0, 0.0, 0.0], "r²SCAN": [0.8, 0.8, -4.9, 0.0, 0.0, 0.0], "RPBE": [1.0, 1.0, -2.7, 0.0, 0.0, 0.0]}, "relaxation_volume_Å3": {"PBEsol": -0.4, "r²SCAN": -0.6, "RPBE": 0.0}, "slopes_of_the_formation_energy": {"meV_per_%_of_biaxial_strain": {"(0 0 1)": {"PBEsol": -24, "r²SCAN": -34, "RPBE": -30}}, "meV_per_%_of_strain_under_uniaxial_stress": {"[1 0 0]": {"PBEsol": -9, "r²SCAN": -13, "RPBE": -11}}}, "agreement_of_the_methods": "Each of the defect's volumes and slopes has 3 methods. Of the 2 that aren't close to zero, they agree on every sign, and their range is a median 30% of the largest size.", "series_in_PBEsol": {"hydrostatic_pressure": {"volume_change_%": [-1.5, 0.0, 1.5], "pressure_GPa": [3.39, 0.0, -3.16], "defect": {"change_in_formation_energy_meV": [-10, 0, 7], "mean_distance_from_Rh_to_its_10_nearest_Si_Å": [2.606, 2.619, 2.632]}}, "biaxial_strain_on_(0 0 1)": {"strain_%": [-2.0, -1.0, 0.0, 1.0, 2.0], "stress_GPa": [-10.84, -5.22, 0.0, 4.82, 9.27], "volume_change_per_unit_strain": 1.64, "defect": {"change_in_formation_energy_meV": [6, 14, 0, -33, -84], "mean_distance_from_Rh_to_its_10_nearest_Si_Å": [2.593, 2.606, 2.619, 2.631, 2.644]}}, "uniaxial_stress_along_[1 0 0]": {"strain_%": [-1.0, 0.0, 1.0], "stress_GPa": [-3.78, 0.0, 3.65], "volume_change_per_unit_strain": 0.61, "defect": {"change_in_formation_energy_meV": [-9, 0, -28], "mean_distance_from_Rh_to_its_10_nearest_Si_Å": [2.614, 2.619, 2.623]}}}, "run_times": ["PBEsol relaxation, in the DFT code (108 atoms): 14 s on 32 vCPUs (AMD EPYC).", "PBEsol relaxation and search for lower states of the perfect supercell, in the DFT code (108 atoms): 67 s on 32 vCPUs (AMD EPYC).", "PBEsol relaxation and search for lower states, in the DFT code (108 atoms): 173 s on 32 vCPUs (Intel Xeon).", "PBEsol relaxations and searches for lower states under strain of the perfect supercell, in the DFT code, 3 runs (108 atoms): 133 to 243 s each on 32 vCPUs (AMD EPYC).", "PBEsol relaxations and searches for lower states under strain, in the DFT code, 3 runs (108 atoms): 327 to 586 s each on 32 vCPUs (AMD EPYC, Intel Xeon).", "r²SCAN relaxation and search for lower states of the perfect supercell, in the DFT code (108 atoms): 162 s on 32 vCPUs (AMD EPYC).", "r²SCAN relaxation and search for lower states, in the DFT code (108 atoms): 590 s on 32 vCPUs (Intel Xeon).", "RPBE relaxation and search for lower states of the perfect supercell, in the DFT code (108 atoms): 75 s on 32 vCPUs (AMD EPYC).", "RPBE relaxation and search for lower states, in the DFT code (108 atoms): 548 s on 32 vCPUs (Intel Xeon)."]}